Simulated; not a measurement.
{"material": "amorphous SiO₂/largely crystalline HfO₂ with an oxide layer of 50% Al and 50% Ca, at 3.6×10¹⁴ cations/cm²", "family": "thinner and thicker dipole layers between amorphous silica and largely crystalline hafnia", "design": {"dopant": "Al", "codopant": "Ca", "share": 50, "cations": 4}, "added_cations_1e14_per_cm2": {"Al": 1.81, "Ca": 1.81}, "method": "Learned potentials made this structure. NEP89 quenched the two films, and PET-MAD relaxed them, and then, with every mass set to 25 u, melted the middle of the stack at 5000 K, held it at 3200 K for 4.5 ps, cooled it to 1400 K in 9 ps and then to 100 K, and relaxed it. r²SCAN at 500 eV (PAW, Γ point, dipole correction) then relaxed it for up to 12 steps, towards 0.12 eV/Å. Atoms tagged 0 stayed where the potentials put them, and those tagged 2 moved as one body. The undoped stacks' and crystalline oxides' values were calculated beforehand in the DFT code, with the same PAW files. A threshold shift is the vacuum step of a blank, which is the same stack with a layer of HfO₂, less this stack's. The blank's layer has as many cations as this one. What HSE06 adds to the blank is taken from a blank with eight. No cell was tested for whether bonds still join the silica to the hafnia.", "check_against_measurements": "At this dose the method failed its check. With La, Al and Y, mean shifts from the blank were 0.165 V off, where predicting no shift gives 0.166, though the three came out in the measured order. From the stack with no layer, which wasn't the check's zero, they were 0.05 V off. The measured values were interpolated or scaled from other doses, and the other elements and quantities are unchecked at this one. Measured with Al alone, in other stacks: +40 mV for each 10¹⁴/cm² (Suarez-Segovia et al., IEEE Electron Device Letters), and +0.12 V for 0.56 nm of its oxide (Zheng et al., IEEE Transactions on Electron Devices, 2022). No measured shift was compared for Ca.", "limits": "There is no silicon channel, gate metal or fixed charge, and the layer was put at the interface by hand. The potentials have no explicit long-range electrostatics. PET-MAD's energies favour large dipoles more than r²SCAN's do, so it probably exaggerates differences between layers. The slab's free faces can set its gap. The melt's height is fixed by an assumed volume for each oxide, which the added thickness mostly repeats.", "note": "This is one small glass. Its step scatters from glass to glass by 0.6 to 1.2 V, depending on the layer, so only the mean of many is a prediction. A state's shares are as the DFT code divides it among the atoms, and another division would give other shares.", "zero_of_the_shifts": "The blank only adds HfO₂ to HfO₂, which should shift nothing, yet its vacuum step lies 0.21 ± 0.05 V from that of the stack with no layer, for an unknown cause. So the zero of these shifts is unsure by about that much, and those from the blank were mostly more negative than the measured ones.", "threshold_shift_of_all_cells_V": {"mean": -0.305, "standard_error": 0.076, "cells": 128, "mean_from_the_stack_with_no_layer": -0.091}, "r2SCAN": {"vacuum_step_hafnia_less_silica_eV": -1.575, "slab_gap_eV": 4.065, "highest_filled_state_shares": {"O": 0.94, "Si": 0.04, "Hf": 0.0, "Ca": 0.02, "Al": 0.0}, "lowest_empty_state_shares": {"O": 0.39, "Si": 0.0, "Hf": 0.61, "Ca": 0.0, "Al": 0.0}, "threshold_shift_V": 0.153, "largest_force_left_eV_per_angstrom": 0.115, "dopants": {"Al": {"effective_coordination_number": 4.05, "oxygen_bond_angstrom": 1.78, "share_of_its_oxygens_on_Si": 0.57, "share_of_its_oxygens_on_Hf": 0.57}, "Ca": {"effective_coordination_number": 4.4, "oxygen_bond_angstrom": 2.367, "share_of_its_oxygens_on_Si": 0.91, "share_of_its_oxygens_on_Hf": 0.18}}, "Si_O_Si_bridges": 42, "oxygens_on_one_Si": 12, "O_O_bonds": 0}, "HSE06_on_that_structure": {"vacuum_step_hafnia_less_silica_eV": -1.684, "slab_gap_eV": 5.161}, "structure_from_the_learned_potentials": {"cell_angstrom": [10.5, 10.5, 27.0], "elements": "O Si Si Si O O O Si O O O O O O O Si O O Si Si O O Si O O Si O O Si O Si O Si O Si O O O Si O O O O O Si Si O O O Si O O O O Si O O Si O O O O O Si O Si O Si Si Si O O O O Hf O O O Hf Hf O Hf O Hf Hf O O Hf O O O O Hf O O O O Hf Hf O O O Hf O O Hf O O O O Hf O Hf Hf O O Hf Hf Hf O O O O O O O O O Hf O O Hf Hf Hf Hf O O O O Hf O O O O O Ca O O O Al Al O Ca", "tags": "000101011001010100111011011100010111100000010000100101010111101011000101121212111112222212121112122222221121222112121211212212111121221211222111111111111", "positions_angstrom": [[7.743, 0.365, 5.334], [9.655, 6.299, 7.953], [7.18, 1.645, 6.209], [8.005, 7.528, 12.446], [1.966, 5.513, 5.536], [2.706, 4.104, 9.404], [10.245, 7.582, 7.168], [1.957, 9.262, 10.099], [1.444, 0.211, 10.687], [6.762, 8.245, 5.14], [7.498, 1.3, 7.787], [8.255, 9.179, 16.24], [8.402, 5.485, 7.302], [5.556, 9.608, 11.952], [0.429, 5.288, 7.875], [0.161, 2.052, 14.62], [3.124, 0.401, 6.561], [3.268, 7.054, 7.299], [4.29, 9.437, 15.056], [1.682, 4.115, 10.635], [3.17, 8.956, 16.185], [9.973, 4.476, 5.583], [5.631, 6.182, 10.929], [5.745, 4.726, 11.489], [5.882, 6.712, 7.127], [10.413, 6.812, 10.731], [8.135, 9.182, 12.189], [7.096, 10.06, 9.898], [1.796, 0.036, 7.431], [5.55, 1.588, 6.01], [4.544, 6.226, 7.885], [0.825, 8.147, 10.473], [3.195, 3.532, 7.977], [9.377, 6.672, 9.487], [2.595, 3.287, 13.414], [4.108, 2.722, 13.611], [9.53, 7.009, 12.089], [1.057, 1.199, 8.325], [6.973, 10.341, 8.336], [4.412, 6.795, 5.0], [4.245, 4.676, 7.503], [9.366, 8.758, 5.149], [4.045, 2.17, 8.086], [7.029, 7.024, 11.24], [7.913, 9.271, 5.729], [8.308, 4.665, 5.905], [7.144, 5.593, 5.102], [2.264, 9.379, 8.476], [2.583, 3.995, 11.966], [2.872, 6.86, 5.721], [5.365, 10.351, 7.978], [4.938, 6.442, 9.46], [7.734, 9.245, 7.378], [3.245, 8.922, 11.002], [6.051, 6.814, 5.515], [0.736, 2.819, 10.444], [7.751, 3.126, 5.879], [6.994, 10.189, 11.501], [9.543, 0.855, 10.205], [0.717, 9.012, 16.542], [0.562, 0.6, 15.17], [1.903, 3.441, 6.965], [4.638, 6.985, 12.018], [0.908, 4.65, 6.442], [0.839, 5.494, 10.805], [4.34, 8.568, 12.117], [0.64, 10.018, 6.46], [0.274, 8.526, 5.968], [4.538, 0.976, 7.128], [0.488, 1.328, 9.833], [1.712, 7.989, 5.331], [7.352, 1.131, 12.099], [5.452, 2.381, 16.435], [2.14, 5.708, 20.178], [9.78, 2.264, 17.818], [10.113, 2.212, 19.972], [0.659, 5.845, 16.422], [2.141, 9.208, 20.181], [4.225, 2.257, 17.98], [4.665, 5.769, 17.848], [8.77, 0.423, 18.053], [9.745, 5.624, 17.851], [3.949, 0.498, 15.06], [3.607, 9.207, 21.578], [6.271, 0.464, 20.477], [7.386, 2.215, 20.179], [4.858, 5.713, 19.994], [6.271, 7.462, 20.477], [2.434, 4.36, 14.581], [4.902, 0.461, 21.951], [3.218, 5.912, 16.412], [7.717, 3.964, 21.995], [9.715, 9.124, 17.846], [5.974, 4.07, 18.291], [0.687, 3.928, 18.292], [7.384, 9.213, 20.182], [3.494, 0.302, 18.056], [3.606, 2.206, 21.579], [8.863, 2.212, 21.559], [10.156, 7.462, 21.926], [7.715, 0.465, 21.994], [10.112, 5.711, 19.972], [3.606, 5.707, 21.576], [4.858, 9.212, 19.995], [8.665, 7.365, 17.83], [1.963, 0.273, 16.593], [2.458, 7.456, 21.995], [9.288, 1.928, 13.77], [2.459, 3.957, 21.994], [4.902, 7.458, 21.952], [1.027, 0.457, 20.46], [5.621, 9.043, 15.952], [1.918, 7.386, 16.925], [1.027, 3.957, 20.457], [0.776, 0.618, 18.202], [2.458, 0.456, 22.0], [7.122, 3.917, 16.559], [8.863, 5.711, 21.559], [1.967, 4.198, 16.547], [3.41, 4.095, 18.099], [10.157, 3.959, 21.927], [8.617, 3.918, 18.106], [10.154, 0.462, 21.927], [4.902, 3.96, 21.953], [6.015, 7.479, 18.163], [4.859, 2.214, 19.996], [6.043, 0.259, 18.236], [0.154, 3.032, 15.927], [4.655, 9.102, 17.954], [3.419, 7.518, 18.329], [2.141, 2.206, 20.181], [7.355, 7.248, 16.112], [1.026, 7.458, 20.457], [8.862, 9.211, 21.559], [7.235, 0.361, 16.601], [7.386, 5.712, 20.18], [0.638, 7.392, 18.45], [6.664, 3.322, 14.376], [7.717, 7.462, 21.994], [6.271, 3.963, 20.478], [10.112, 9.212, 19.972], [3.914, 8.704, 13.69], [8.396, 5.515, 16.176], [5.878, 5.692, 16.13], [7.526, 7.247, 13.984], [5.206, 4.915, 13.584], [1.299, 2.304, 13.468], [6.582, 0.781, 14.639], [2.609, 2.226, 16.636], [5.124, 1.868, 14.756], [7.542, 1.945, 13.658], [8.182, 2.145, 16.405], [9.899, 0.234, 12.222]]}, "structure_after_r2SCAN": {"cell_angstrom": [10.5, 10.5, 27.0], "elements": "O Si Si Si O O O Si O O O O O O O Si O O Si Si O O Si O O Si O O Si O Si O Si O Si O O O Si O O O O O Si Si O O O Si O O O O Si O O Si O O O O O Si O Si O Si Si Si O O O O Hf O O O Hf Hf O Hf O Hf Hf O O Hf O O O O Hf O O O O Hf Hf O O O Hf O O Hf O O O O Hf O Hf Hf O O Hf Hf Hf O O O O O O O O O Hf O O Hf Hf Hf Hf O O O O Hf O O O O O Ca O O O Al Al O Ca", "tags": "000101011001010100111011011100010111100000010000100101010111101011000101121212111112222212121112122222221121222112121211212212111121221211222111111111111", "positions_angstrom": [[7.743, 0.365, 5.334], [9.655, 6.299, 7.953], [7.18, 1.645, 6.209], [7.892, 7.409, 12.39], [1.966, 5.513, 5.536], [2.692, 4.123, 9.393], [10.245, 7.582, 7.168], [1.929, 9.222, 10.064], [1.575, 0.2, 10.678], [6.762, 8.245, 5.14], [7.498, 1.3, 7.787], [7.841, 8.824, 16.045], [8.402, 5.485, 7.302], [5.419, 9.276, 11.812], [0.429, 5.288, 7.875], [-0.126, 1.64, 14.305], [3.124, 0.401, 6.561], [3.268, 7.054, 7.299], [3.91, 9.046, 14.847], [1.608, 4.115, 10.568], [2.751, 8.524, 15.9], [9.973, 4.476, 5.583], [5.658, 5.984, 10.828], [5.764, 4.484, 11.241], [5.882, 6.712, 7.127], [10.361, 6.827, 10.73], [7.957, 9.074, 12.192], [7.096, 9.896, 9.851], [1.796, 0.036, 7.431], [5.55, 1.588, 6.01], [4.544, 6.226, 7.885], [0.664, 8.255, 10.527], [3.195, 3.532, 7.977], [9.352, 6.672, 9.48], [2.333, 2.909, 13.203], [3.796, 2.214, 13.266], [9.479, 7.016, 12.093], [1.057, 1.199, 8.325], [6.973, 10.341, 8.336], [4.412, 6.795, 5.0], [4.245, 4.676, 7.503], [9.366, 8.758, 5.149], [4.045, 2.17, 8.086], [7.023, 6.851, 11.142], [7.913, 9.271, 5.729], [8.308, 4.665, 5.905], [7.144, 5.593, 5.102], [2.264, 9.379, 8.476], [2.464, 3.9, 11.93], [2.872, 6.86, 5.721], [5.365, 10.351, 7.978], [4.927, 6.422, 9.44], [7.734, 9.245, 7.378], [3.165, 8.56, 10.821], [6.051, 6.814, 5.515], [0.656, 2.835, 10.341], [7.751, 3.126, 5.879], [6.805, 10.02, 11.424], [9.622, 0.681, 10.277], [0.273, 8.612, 16.257], [0.426, 0.153, 14.635], [1.903, 3.441, 6.965], [4.618, 6.664, 11.961], [0.908, 4.65, 6.442], [0.837, 5.54, 10.788], [4.227, 8.228, 11.962], [0.64, 10.018, 6.46], [0.274, 8.526, 5.968], [4.538, 0.976, 7.128], [0.508, 1.283, 9.86], [1.712, 7.989, 5.331], [6.867, 1.022, 11.906], [5.05, 1.97, 16.169], [1.666, 5.288, 19.923], [9.334, 1.856, 17.57], [9.64, 1.793, 19.717], [0.25, 5.395, 16.172], [1.667, 8.788, 19.926], [3.822, 1.782, 17.716], [4.244, 5.344, 17.6], [8.289, 0.045, 17.854], [9.319, 5.217, 17.588], [3.582, 0.106, 14.877], [3.133, 8.787, 21.324], [5.797, 0.044, 20.222], [6.912, 1.795, 19.924], [4.385, 5.293, 19.74], [5.797, 7.042, 20.222], [2.267, 3.83, 14.489], [4.428, 0.041, 21.696], [2.79, 5.501, 16.209], [7.243, 3.544, 21.74], [9.287, 8.757, 17.59], [5.549, 3.655, 18.035], [0.242, 3.504, 18.051], [6.91, 8.794, 19.927], [3.015, -0.165, 17.814], [3.133, 1.787, 21.324], [8.39, 1.792, 21.304], [9.682, 7.043, 21.671], [7.242, 0.045, 21.739], [9.638, 5.292, 19.717], [3.132, 5.287, 21.322], [4.384, 8.793, 19.74], [8.242, 6.969, 17.588], [1.549, -0.159, 16.315], [1.985, 7.037, 21.74], [8.98, 1.457, 13.534], [1.985, 3.537, 21.74], [4.428, 7.039, 21.697], [0.553, 0.038, 20.205], [5.226, 8.656, 15.753], [1.478, 6.968, 16.663], [0.553, 3.537, 20.202], [0.288, 0.175, 17.891], [1.984, 0.037, 21.745], [6.704, 3.534, 16.297], [8.39, 5.291, 21.304], [1.583, 3.756, 16.368], [3.012, 3.645, 17.872], [9.683, 3.539, 21.672], [8.188, 3.516, 17.845], [9.68, 0.042, 21.672], [4.428, 3.541, 21.698], [5.568, 7.069, 17.958], [4.386, 1.794, 19.741], [5.545, -0.087, 17.997], [-0.181, 2.508, 15.681], [4.202, 8.672, 17.72], [2.958, 7.118, 18.077], [1.668, 1.786, 19.926], [6.97, 6.868, 15.911], [0.552, 7.038, 20.202], [8.389, 8.792, 21.304], [6.798, -0.01, 16.388], [6.912, 5.293, 19.925], [0.193, 6.987, 18.18], [6.332, 2.982, 14.184], [7.243, 7.042, 21.739], [5.797, 3.543, 20.223], [9.638, 8.792, 19.717], [3.598, 8.367, 13.451], [7.998, 5.117, 15.926], [5.481, 5.324, 15.901], [7.344, 7.018, 13.86], [4.869, 4.449, 13.197], [0.934, 2.092, 13.129], [6.24, 0.402, 14.403], [2.197, 1.772, 16.447], [4.765, 1.435, 14.494], [7.245, 1.614, 13.494], [7.79, 1.746, 16.139], [10.031, -0.336, 12.128]]}, "run_times": ["melt and quench of 2 cells with the learned potential PET-MAD, 64 runs (153 atoms): 3,004 to 7,152 s each on 4 vCPUs (AMD EPYC).", "r²SCAN relaxation, 128 runs (153 atoms): 80 to 699 s each on 16 vCPUs (AMD EPYC, Intel Xeon).", "HSE06 single point, 4 runs (153 atoms): 375 to 753 s each on 16 vCPUs (AMD EPYC, Intel Xeon)."]}